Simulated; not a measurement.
{"material": "CrGe on ZnO(10-10)", "family": "contacts to zinc oxide and gallium oxide", "design": {"semiconductor": "ZnO", "face": "(10-10)", "contact": "CrGe"}, "method": "Our DFT code. The contact is strained by up to 7% to fit the semiconductor's face, in up to eight orientations. For each, the learned potential PET-MAD searches where the two crystals end and how their outer atoms lie. Cells are ranked by its interface energy plus its energy for straining 1 nm of the contact. The lowest four, of those within 0.4 J/m² of the lowest, are relaxed in r²SCAN with PAW at 480 eV. Each alternates semiconductor and contact, with no vacuum and two interfaces, which are searched separately. Unless the face is polar, its barrier is the mean of the two. The electrostatic potential in the semiconductor's middle places the bulk's HSE06 band edges against r²SCAN's Fermi level, and the result is the mean over the cells. A cell's k-mesh is shifted to leave out the zone's centre and its other high-symmetry points, so that r²SCAN's narrow gap holds the Fermi level back less. VASP supplied the edges' small steps from the k-mesh to the true extrema, and the valence edge's rise by spin–orbit coupling.", "check_against_measurements": {"summary": "This method failed its comparison with measurements on such contacts. Against published electron barriers of 28 contacts on ZnO and β-Ga₂O₃, it was 0.57 eV off (root mean square), and 0.28 eV too low on average. The difference between two contacts was 0.75 eV off, which is worse than the 0.25 eV of predicting none, as it makes barriers vary with the metal far more than measured ones do. Compounds and interface energies are unchecked. That comparison came before the search was made to favour stoichiometric faces, and a rerun of most of its cases was still worse than predicting none. The calculated gaps of ZnO and β-Ga₂O₃ are only 2.50 and 4.19 eV, against a measured 3.35 (as quoted in Allen's thesis, University of Canterbury, 2008) and 4.88 (as quoted by Mock et al., Physical Review B 96, 245205, 2017), so hole barriers are probably too low. So these values are this method's, and aren't known to be a real contact's.", "properties": {}}, "no_result": "1 of its 1 cells gave no result, as their electrons didn't reach self-consistency, their distances or energies were impossible, or their runs were lost.", "run_times": ["structure search with the learned potential PET-MAD (212 atoms): 1,061 s on 16 vCPUs (Intel Xeon)."]}